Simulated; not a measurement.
{"formula": "Al2Se3", "space_group": "Cc", "property": "point defect", "of": {"defect": "Ti on Al's site", "site": ["Al", "4a", 0.0314, 0.2525, 0.5026]}, "method": {"name": "HSE06 supercell at one k-point, with the atoms held where r²SCAN+rVV10 left them after a search in PBEsol, and corrected for its size", "program": "VASP 6.6.1, with our DFT code for the band gap and the permittivities, and pydefect 0.10.1 for the correction"}, "notes": ["Charges from +1 to −3 were calculated, in a supercell of 50 atoms whose images lie 10.8 Å apart. There, at one mean-value k-point, away from Γ, VASP relaxed 27 defect structures with PBEsol, and then, with r²SCAN+rVV10, the best at each charge that the defect held. A relaxation stops, often at its first step in the second functional, once it is predicted to gain under 4 meV more in the first or 8 meV in the second, and that gain is counted. One that runs out of steps may have up to 50 meV left. The size correction (after Kumagai and Oba) uses a static permittivity of 7.6 to 8.9 by axis. Of two sites it is on the one that is lowest at a charge of +1, by 0.06 eV in PBEsol. Its other charges were started only there, and on another site its levels may differ.", "VASP then ran HSE06 on five of the defect's structures and on the perfect cell, with the atoms held. Those are the states that were stable in r²SCAN or might become so, with any other spin that lay lowest in PBEsol but that neither of the two could hold, and the hybrid hasn't tested any other charge. The valence-band top is the perfect cell's highest level, moved by r²SCAN's step from its k-point to the true top, and the gap of 3.0 eV is HSE06's by our DFT code.", "Where Ti has a partly filled d or f shell, its levels are less sure, since its structures and spins come from semilocal functionals, and a hybrid too can misplace such a shell.", "Each charge's spin was chosen at a k-point that splits degenerate levels, and in PBEsol unless another came close there, so a higher one may be the true one. Only the nearest neighbours are listed, so longer bonds may be left out.", "The remaining notes are on the crystal's structure and ground state.", "A crystal with this formula and space group has been made, but this one began from another, predicted structure, and needn't have the same arrangement of atoms.", "The gap in r²SCAN+rVV10 is typically 20 to 30% too narrow, by our tests."], "caution": "Some of these results are doubtful; see the notes after them.", "values": {"host_band_gap_eV": 2.97, "stable_charges": [1, 0, -1], "transition_levels": [{"charges": "+1/0", "above_valence_band_eV": 0.73, "below_conduction_band_eV": 2.24}, {"charges": "0/-1", "above_valence_band_eV": 2.04, "below_conduction_band_eV": 0.93}]}, "structure": {"cell": {"a": 6.68, "b": 11.725, "c": 6.656, "beta": 108.64}, "sites": [["Al", "4a", 0, 0.0847, 0], ["Al", "4a", 0.0314, 0.2525, 0.5026], ["Se", "4a", 0.1352, 0.4152, 0.3644], ["Se", "4a", 0.1457, 0.2542, 0.8877], ["Se", "4a", 0.1586, 0.0792, 0.3837]], "relaxed_in": "r²SCAN+rVV10", "starting_structure": "a calculated one from the Alexandria database"}, "ground_state": {"method": "r²SCAN+rVV10", "program": "our DFT code", "energy_above_hull_meV_per_atom": 5, "magnetic_order": "none"}, "notes_on_the_results": {"notes": ["As the Fermi level rises through the gap, the defect's charge goes from +1 to 0, then −1. (+1/0) lies 0.73 eV above the valence-band top and 2.24 eV below the conduction-band bottom. (0/−1) lies 2.04 eV above the valence-band top and 0.93 eV below the conduction-band bottom.", "Counting from the valence-band top, the study from r²SCAN+rVV10's energies, in the same gap, has (+1/0) at 1.08 eV; (0/−1) at 2.17 eV.", "At a charge of +1, it has 4 Se at 2.33 to 2.45 Å, where Al had 4 Se at 2.32 to 2.44 Å. At a charge of 0, with one unpaired electron and 91% of the atoms' spin on one Ti, it has 4 Se at 2.40 to 2.52 Å, where Al had 4 Se at 2.32 to 2.44 Å. At a charge of −1, with two unpaired electrons and 94% of the atoms' spin on one Ti, it has 4 Se at 2.48 to 2.59 Å, where Al had 4 Se at 2.32 to 2.44 Å.", "HSE06 often makes so wide a gap too narrow, by a few tenths of an eV or, in the widest, by over 2 eV, so levels may lie further from one edge or both than is given, and one just inside the true gap may be missed.", "The remaining notes are on the crystal's structure and ground state.", "The crystal lies 5 meV per atom above another structure of this formula, one built by analogy with a form of GaCrSe₃, in space group Pnma."], "on_the_method": {"known_error": "Twenty donors' levels were 0.13 eV from measured ones on average, but the eight deeper than 0.1 eV were 0.3 off and the worst 1.2."}}, "run_times": {"this_property": ["Our DFT code, r²SCAN single point, 2 runs (10 atoms): 12 s (36 k-points) and 28 s (180 k-points) on 4 vCPUs (AMD EPYC).", "Our DFT code, r²SCAN single point with band energies (10 atoms, 36 k-points, bands at 97 k-points): 10 s on 16 vCPUs (AMD EPYC).", "Our DFT code, r²SCAN single point with band energies, 2 runs (10 atoms): 12 s (36 k-points, bands at 11 k-points) and 21 s (80 k-points, bands at 4 k-points) on 4 vCPUs.", "Our DFT code, HSE06 single point (10 atoms, 36 k-points): 47 s on 16 vCPUs (Intel Xeon).", "Our DFT code, r²SCAN DFPT Γ-point phonons, permittivity and Born charges with their ground state (10 atoms, 4×4×4 k-mesh, further k-points of its own for the field's response): 72 s on 16 vCPUs (Intel Xeon).", "pydefect, finite-size charge corrections, 33 runs: 2 to 3 s each on 4 vCPUs, summing to 78 s.", "Its runs, timed or not, include those on the perfect crystal, and the semilocal search for the defect's structures."]}}